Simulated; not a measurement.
{"formula": "MgCd7O8", "space_group": "P3m1", "property": "piezoelectric response", "method": {"name": "r²SCAN, from the Berry phases and stresses of strained cells, the Born charges and the vibrations at Γ, at 0 K", "program": "dft", "known_error": "In our tests of r²SCAN on three crystals like wurtzite, d₃₃ was 2 to 20% from the measured one, and a soft crystal's coefficients, or those whose electrons' and atoms' parts largely cancel, can be much further off."}, "notes": ["The coefficients are the independent ones of one domain, in Voigt's notation, with x along a and y in the plane of a and b. e is for a held strain, and d for a free crystal. Both change sign in the inverted crystal.", "The remaining notes are on the crystal's structure and ground state.", "The gap of an oxide of Zn, Cd, In or tetravalent Sn in r²SCAN is often half the real one."], "values": {"largest_longitudinal_e_C_per_m2": 1.59, "largest_longitudinal_d_pC_per_N": 54.1, "largest_shear_d_pC_per_N": 65.0, "size_of_hydrostatic_d_pC_per_N": 8.5, "largest_longitudinal_g_mV_m_per_N": 255, "largest_thickness_coupling_k2_percent": 19.2, "largest_shear_thickness_coupling_k2_percent": 38.9, "largest_clamped_film_e31f_C_per_m2": 1.98, "largest_harvesting_figure_GPa": 32.3, "e_C_per_m2": {"e15": -0.46, "e22": 0.08, "e31": -0.61, "e33": 1.59}, "d_pC_per_N": {"d15": -21.5, "d22": 2.5, "d31": -22.8, "d33": 54.1}, "elastic_constants_GPa": {"C11": 143, "C12": 106, "C13": 93.8, "C33": 109, "C44": 21.6, "C14": -0.4}}, "structure": {"cell": {"a": 7.184, "c": 5.597}, "sites": [["Mg", "1a", 0, 0, 0], ["Cd", "1b", "1/3", "2/3", 0.4919], ["Cd", "3d", 0.5026, 0.4974, 0.9916], ["Cd", "3d", 0.8376, 0.1624, 0.498], ["O", "1a", 0, 0, 0.3512], ["O", "1b", "1/3", "2/3", 0.8873], ["O", "3d", 0.5019, 0.4981, 0.3877], ["O", "3d", 0.8464, 0.1536, 0.8947]], "relaxed_in": "r²SCAN", "starting_structure": "a calculated one, made by putting other elements into a structure from the Materials Project or the Crystallography Open Database and relaxing it with the learned potential PET-OMat"}, "ground_state": {"method": "r²SCAN", "program": "dft", "energy_above_hull_meV_per_atom": 89, "magnetic_order": "none"}, "notes_on_the_results": {"notes": ["The longitudinal e is largest in size along c, at +1.59 C/m². Of that, −0.56 comes from the electrons with the atoms held, and +2.15 from the atoms' shifts, to which the vibration at 328 cm⁻¹ (80% O and 10% Mg, by kinetic energy) gives +1.29.", "A plate's most nearly longitudinal thickness vibration has a coupling k² of up to 19.2%, with the plate's normal along c. Along it, the static permittivity with the cell held is 11.1, and the stiffness against stretching is 109 GPa. A shear thickness vibration's k² is up to 38.9%, with the normal along (x, y, z) = (0.00, −0.57, 0.82). Its motion is along (x, y, z) = (0.00, 0.79, 0.61), with an e of 0.98 C/m² in size and a stiffness at zero field of 15.8 GPa. The static permittivity along that normal is 10.8.", "In a film that its substrate holds in the plane, the transverse coefficient e₃₁,f, which is the charge on its faces for a stretch in the plane, is up to 1.98 C/m² in size, with the film's normal along c. With that normal, e₃₁,f is −1.98 C/m² for any stretch in the plane. Of the −1.98, +0.78 comes from the electrons with the atoms held, and −2.76 from the atoms' shifts, to which the vibration at 328 cm⁻¹ (80% O and 10% Mg, by kinetic energy) gives −1.63. The harvesting figure e₃₁,f²/ε is up to 32.3 GPa, with the normal along c, where the film's relative permittivity is 13.7.", "In size, the largest longitudinal d is 54.1 pC/N, along c. The largest voltage coefficient g of a plate with electrodes on its faces, which is d over the free crystal's permittivity, both along its normal, is 255 mV m/N, along c. The largest shear coefficient of any cut is 65.0 pC/N in size, with the field along (x, y, z) = (0.00, −0.55, 0.83), and the shear in a plane that contains the field. The hydrostatic coefficient, which is the polarisation that an equal pressure on all sides gives, is 8.5 pC/N in size. For a field along the polar axis, in whichever sense gives the larger result, the least of the three principal strain coefficients is −22.8 pC/N."]}, "run_times": {"this_property": ["r²SCAN DFPT Γ-point phonons, permittivity and Born charges with their ground state (16 atoms, 189 k-points, further k-points of its own for the field's response): 3.7 min on 16 vCPUs (Intel Xeon).", "r²SCAN single point with Berry-phase polarisation, 5 runs (16 atoms, 392 k-points): 22 to 37 s each on 16 vCPUs (Intel Xeon), summing to 2.6 min.", "Together these used 1.7 vCPU-hours."]}}